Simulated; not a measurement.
{"material": "amorphous Zn₀.₆Ti₀.₄O₁.₀₂N₀.₂₅ on 4H-SiC", "family": "amorphous insulators on GaN and silicon carbide", "design": {"channel": "4H-SiC", "host": "Zn", "guest": "Ti", "share": 0.4, "nitrogen": 0.2}, "what": "one periodic stack of amorphous Zn₀.₆Ti₀.₄O₁.₀₂N₀.₂₅ and 4H-SiC(0001), with two interfaces", "formula": "Ti20Zn30C120H24N14O61Si120", "method": "Quenched from the melt with the learned potential PET-MAD, and partly relaxed in r²SCAN with the channel's inner planes held. The barriers use this stack's line-up, HSE06 edges for the channel, and dielectric-dependent PBE0 edges for the vibrating glass. The channel is two mirrored halves, whose backs are capped with hydrogen and face each other across a gap.", "check_against_measurements": {"summary": "Barriers for holes were compared with 18 photoemission values from three groups, mostly of simple oxides on GaN. A change of insulator within one group's values was 0.63 eV off, against 1.03 eV for predicting no change, but among the metal oxides alone it was hardly better than predicting no change. Barriers for electrons failed the same check (1.6 eV off, no better than no change), and oxynitrides, the interface's own dipole and the other properties are unchecked.", "properties": {"barrier for holes": {"bar": "missed, with an error in a change of 0.63 eV, where 0.5 was allowed and predicting no change gives 1.03", "least_change_taken_as_resolved": "0.65 eV"}}, "failed": {"barrier for electrons": "an error in a change of 1.63 eV, against a bar of 0.50 and 1.60 for predicting no change"}}, "known_limit": "Against 12 measured cases on GaN and SiC, ten of this method's conduction edges were within about 0.8 eV, as often high as low. MgO's was about 3 eV too low, and that of an oxide of Al and Ti 1.5 eV too high. So a change in the barrier for electrons between insulators was no better than predicting none.", "caveats": ["By our own rule, a cell is partly crystallised if its cations' strongest Bragg peak is over half a perfect crystal's. Glassy ones have 0.15 to 0.4 of it, and some lie between.", "The hybrid's gaps of these glasses can miss those of real films by about 2 eV either way. Silica's is 9.9 eV against a measured 8.9 (Afanas'ev and Stesmans, 2000), and MgO's barriers on GaN are 2.3 eV for holes and 0.1 for electrons, against a measured 1.2 and 2.8 (Supardan and colleagues, 2019)."], "quench_ps": 14.4, "partly_crystallised": false, "strongest_bragg_peak_of_the_cations": 0.255, "barriers_ev": {"electrons": -0.955, "holes": 1.806}, "r2scan_gap_at_one_k_point_ev": 1.057, "largest_force_left_ev_angstrom": 0.146, "structure_from_learned_potential": {"lattice_angstrom": [[9.228, 5.328, 0.0], [-9.228, 5.328, 0.0], [0.0, 0.0, 45.529]], "sites_fractional": [["Si", 0.0006, 0.5028, 0.6033], ["Si", 0.1637, 0.8346, 0.6004], ["Si", 0.9986, 0.0012, 0.6014], ["Si", 0.1673, 0.3366, 0.6036], ["Si", 0.3375, 0.6771, 0.602], ["Si", 0.3346, 0.1686, 0.6004], ["Si", 0.499, 0.5, 0.6045], ["Si", 0.6642, 0.8321, 0.6026], ["Si", 0.4978, 0.0006, 0.6002], ["Si", 0.6675, 0.3336, 0.6021], ["Si", 0.8268, 0.6662, 0.6022], ["Si", 0.8363, 0.1673, 0.6026], ["C", 0.1664, 0.6687, 0.5882], ["C", 0.3312, 0.001, 0.5871], ["C", 0.1671, 0.1704, 0.5885], ["C", 0.3335, 0.5034, 0.5903], ["C", 0.5006, 0.8369, 0.5869], ["C", 0.5009, 0.3354, 0.5888], ["C", 0.662, 0.664, 0.5883], ["C", 0.8336, 0.0013, 0.5881], ["C", 0.6684, 0.1675, 0.5885], ["C", 0.8335, 0.5015, 0.5886], ["C", 0.9963, 0.8335, 0.5881], ["C", 0.0016, 0.3357, 0.5892], ["Si", 0.1664, 0.6667, 0.5467], ["Si", 0.3329, 1.0, 0.546], ["Si", 0.1664, 0.1677, 0.5467], ["Si", 0.3335, 0.5006, 0.5476], ["Si", 0.5001, 0.8337, 0.5463], ["Si", 0.5006, 0.3344, 0.5469], ["Si", 0.6653, 0.6657, 0.547], ["Si", 0.8332, 0.0002, 0.5468], ["Si", 0.6675, 0.1668, 0.5468], ["Si", 0.8335, 0.5003, 0.5471], ["Si", 0.9988, 0.8331, 0.5466], ["Si", 0.0004, 0.3337, 0.5472], ["C", 0.1667, 0.5, 0.5329], ["C", 0.3333, 0.8333, 0.5329], ["C", 0.1667, 1.0, 0.5329], ["C", 0.3333, 0.3333, 0.5329], ["C", 0.5, 0.6667, 0.5329], ["C", 0.5, 0.1667, 0.5329], ["C", 0.6667, 0.5, 0.5329], ["C", 0.8333, 0.8333, 0.5329], ["C", 0.6667, 1.0, 0.5329], ["C", 0.8333, 0.3333, 0.5329], ["C", 0.0, 0.6667, 0.5329], ["C", 0.0, 0.1667, 0.5329], ["Si", 0.1667, 0.5, 0.4913], ["Si", 0.3333, 0.8333, 0.4913], ["Si", 0.1667, 1.0, 0.4913], ["Si", 0.3333, 0.3333, 0.4913], ["Si", 0.5, 0.6667, 0.4913], ["Si", 0.5, 0.1667, 0.4913], ["Si", 0.6667, 0.5, 0.4913], ["Si", 0.8333, 0.8333, 0.4913], ["Si", 0.6667, 1.0, 0.4913], ["Si", 0.8333, 0.3333, 0.4913], ["Si", 0.0, 0.6667, 0.4913], ["Si", 0.0, 0.1667, 0.4913], ["C", 0.1667, 0.6667, 0.4775], ["C", 0.3333, 0.0, 0.4775], ["C", 0.1667, 0.1667, 0.4775], ["C", 0.3333, 0.5, 0.4775], ["C", 0.5, 0.8333, 0.4775], ["C", 0.5, 0.3333, 0.4775], ["C", 0.6667, 0.6667, 0.4775], ["C", 0.8333, 0.0, 0.4775], ["C", 0.6667, 0.1667, 0.4775], ["C", 0.8333, 0.5, 0.4775], ["C", 0.0, 0.8333, 0.4775], ["C", 0.0, 0.3333, 0.4775], ["Si", 0.1667, 0.6667, 0.436], ["Si", 0.3333, 0.0, 0.436], ["Si", 0.1667, 0.1667, 0.436], ["Si", 0.3333, 0.5, 0.436], ["Si", 0.5, 0.8333, 0.436], ["Si", 0.5, 0.3333, 0.436], ["Si", 0.6667, 0.6667, 0.436], ["Si", 0.8333, 0.0, 0.436], ["Si", 0.6667, 0.1667, 0.436], ["Si", 0.8333, 0.5, 0.436], ["Si", 0.0, 0.8333, 0.436], ["Si", 0.0, 0.3333, 0.436], ["C", 1.0, 0.5, 0.4223], ["C", 0.1667, 0.8333, 0.4223], ["C", 0.0, 0.0, 0.4223], ["C", 0.1667, 0.3333, 0.4223], ["C", 0.3333, 0.6667, 0.4223], ["C", 0.3333, 0.1667, 0.4223], ["C", 0.5, 0.5, 0.4223], ["C", 0.6667, 0.8333, 0.4223], ["C", 0.5, 1.0, 0.4223], ["C", 0.6667, 0.3333, 0.4223], ["C", 0.8333, 0.6667, 0.4223], ["C", 0.8333, 0.1667, 0.4223], ["Si", 1.0, 0.5, 0.3807], ["Si", 0.1667, 0.8333, 0.3807], ["Si", 0.0, 0.0, 0.3807], ["Si", 0.1667, 0.3333, 0.3807], ["Si", 0.3333, 0.6667, 0.3807], ["Si", 0.3333, 0.1667, 0.3807], ["Si", 0.5, 0.5, 0.3807], ["Si", 0.6667, 0.8333, 0.3807], ["Si", 0.5, 1.0, 0.3807], ["Si", 0.6667, 0.3333, 0.3807], ["Si", 0.8333, 0.6667, 0.3807], ["Si", 0.8333, 0.1667, 0.3807], ["C", 0.1667, 0.6667, 0.3668], ["C", 0.3333, 0.0, 0.3668], ["C", 0.1667, 0.1667, 0.3668], ["C", 0.3333, 0.5, 0.3668], ["C", 0.5, 0.8333, 0.3668], ["C", 0.5, 0.3333, 0.3668], ["C", 0.6667, 0.6667, 0.3668], ["C", 0.8333, 0.0, 0.3668], ["C", 0.6667, 0.1667, 0.3668], ["C", 0.8333, 0.5, 0.3668], ["C", 0.0, 0.8333, 0.3668], ["C", 0.0, 0.3333, 0.3668], ["H", 0.1667, 0.6667, 0.3433], ["H", 0.3333, 0.0, 0.3433], ["H", 0.1667, 0.1667, 0.3433], ["H", 0.3333, 0.5, 0.3433], ["H", 0.5, 0.8333, 0.3433], ["H", 0.5, 0.3333, 0.3433], ["H", 0.6667, 0.6667, 0.3433], ["H", 0.8333, 0.0, 0.3433], ["H", 0.6667, 0.1667, 0.3433], ["H", 0.8333, 0.5, 0.3433], ["H", 0.0, 0.8333, 0.3433], ["H", 0.0, 0.3333, 0.3433], ["Si", 0.0013, 0.5044, 0.9993], ["Si", 0.1674, 0.8362, 0.9995], ["Si", 0.9998, 0.0037, 0.9992], ["Si", 0.1648, 0.3366, 0.9987], ["Si", 0.3329, 0.6673, 0.9995], ["Si", 0.3339, 0.1695, 0.9999], ["Si", 0.5039, 0.505, 0.9996], ["Si", 0.6679, 0.8396, 0.9999], ["Si", 0.5002, 0.0039, 0.0003], ["Si", 0.6688, 0.3378, 0.0002], ["Si", 0.8342, 0.6707, 0.9992], ["Si", 0.8329, 0.1719, 0.0001], ["C", 0.1678, 0.6691, 0.0136], ["C", 0.3334, 0.0023, 0.014], ["C", 0.1664, 0.1701, 0.013], ["C", 0.3342, 0.5013, 0.013], ["C", 0.4991, 0.8352, 0.0135], ["C", 0.5017, 0.337, 0.0135], ["C", 0.669, 0.6723, 0.0135], ["C", 0.8344, 0.005, 0.0136], ["C", 0.6665, 0.1703, 0.0142], ["C", 0.8346, 0.5043, 0.0135], ["C", 0.0001, 0.8367, 0.0133], ["C", 0.9998, 0.3371, 0.0137], ["Si", 0.1669, 0.667, 0.055], ["Si", 0.3332, 0.0001, 0.0552], ["Si", 0.1664, 0.1672, 0.0548], ["Si", 0.3333, 0.5, 0.0548], ["Si", 0.4995, 0.8334, 0.0551], ["Si", 0.5003, 0.3339, 0.0551], ["Si", 0.6673, 0.6678, 0.055], ["Si", 0.8337, 0.0009, 0.0551], ["Si", 0.6666, 0.1674, 0.0554], ["Si", 0.8337, 0.5009, 0.0551], ["Si", 0.9999, 0.8339, 0.0549], ["Si", 0.0, 0.334, 0.0551], ["C", 0.1667, 0.5, 0.069], ["C", 0.3333, 0.8333, 0.069], ["C", 0.1667, 1.0, 0.069], ["C", 0.3333, 0.3333, 0.069], ["C", 0.5, 0.6667, 0.069], ["C", 0.5, 0.1667, 0.069], ["C", 0.6667, 0.5, 0.069], ["C", 0.8333, 0.8333, 0.069], ["C", 0.6667, 1.0, 0.069], ["C", 0.8333, 0.3333, 0.069], ["C", 0.0, 0.6667, 0.069], ["C", 0.0, 0.1667, 0.069], ["Si", 0.1667, 0.5, 0.1106], ["Si", 0.3333, 0.8333, 0.1106], ["Si", 0.1667, 1.0, 0.1106], ["Si", 0.3333, 0.3333, 0.1106], ["Si", 0.5, 0.6667, 0.1106], ["Si", 0.5, 0.1667, 0.1106], ["Si", 0.6667, 0.5, 0.1106], ["Si", 0.8333, 0.8333, 0.1106], ["Si", 0.6667, 1.0, 0.1106], ["Si", 0.8333, 0.3333, 0.1106], ["Si", 0.0, 0.6667, 0.1106], ["Si", 0.0, 0.1667, 0.1106], ["C", 0.1667, 0.6667, 0.1245], ["C", 0.3333, 0.0, 0.1245], ["C", 0.1667, 0.1667, 0.1245], ["C", 0.3333, 0.5, 0.1245], ["C", 0.5, 0.8333, 0.1245], ["C", 0.5, 0.3333, 0.1245], ["C", 0.6667, 0.6667, 0.1245], ["C", 0.8333, 0.0, 0.1245], ["C", 0.6667, 0.1667, 0.1245], ["C", 0.8333, 0.5, 0.1245], ["C", 0.0, 0.8333, 0.1245], ["C", 0.0, 0.3333, 0.1245], ["Si", 0.1667, 0.6667, 0.1659], ["Si", 0.3333, 0.0, 0.1659], ["Si", 0.1667, 0.1667, 0.1659], ["Si", 0.3333, 0.5, 0.1659], ["Si", 0.5, 0.8333, 0.1659], ["Si", 0.5, 0.3333, 0.1659], ["Si", 0.6667, 0.6667, 0.1659], ["Si", 0.8333, 0.0, 0.1659], ["Si", 0.6667, 0.1667, 0.1659], ["Si", 0.8333, 0.5, 0.1659], ["Si", 0.0, 0.8333, 0.1659], ["Si", 0.0, 0.3333, 0.1659], ["C", 1.0, 0.5, 0.1796], ["C", 0.1667, 0.8333, 0.1796], ["C", 0.0, 0.0, 0.1796], ["C", 0.1667, 0.3333, 0.1796], ["C", 0.3333, 0.6667, 0.1796], ["C", 0.3333, 0.1667, 0.1796], ["C", 0.5, 0.5, 0.1796], ["C", 0.6667, 0.8333, 0.1796], ["C", 0.5, 1.0, 0.1796], ["C", 0.6667, 0.3333, 0.1796], ["C", 0.8333, 0.6667, 0.1796], ["C", 0.8333, 0.1667, 0.1796], ["Si", 1.0, 0.5, 0.2212], ["Si", 0.1667, 0.8333, 0.2212], ["Si", 0.0, 0.0, 0.2212], ["Si", 0.1667, 0.3333, 0.2212], ["Si", 0.3333, 0.6667, 0.2212], ["Si", 0.3333, 0.1667, 0.2212], ["Si", 0.5, 0.5, 0.2212], ["Si", 0.6667, 0.8333, 0.2212], ["Si", 0.5, 1.0, 0.2212], ["Si", 0.6667, 0.3333, 0.2212], ["Si", 0.8333, 0.6667, 0.2212], ["Si", 0.8333, 0.1667, 0.2212], ["C", 0.1667, 0.6667, 0.2351], ["C", 0.3333, 0.0, 0.2351], ["C", 0.1667, 0.1667, 0.2351], ["C", 0.3333, 0.5, 0.2351], ["C", 0.5, 0.8333, 0.2351], ["C", 0.5, 0.3333, 0.2351], ["C", 0.6667, 0.6667, 0.2351], ["C", 0.8333, 0.0, 0.2351], ["C", 0.6667, 0.1667, 0.2351], ["C", 0.8333, 0.5, 0.2351], ["C", 0.0, 0.8333, 0.2351], ["C", 0.0, 0.3333, 0.2351], ["H", 0.1667, 0.6667, 0.2586], ["H", 0.3333, 0.0, 0.2586], ["H", 0.1667, 0.1667, 0.2586], ["H", 0.3333, 0.5, 0.2586], ["H", 0.5, 0.8333, 0.2586], ["H", 0.5, 0.3333, 0.2586], ["H", 0.6667, 0.6667, 0.2586], ["H", 0.8333, 0.0, 0.2586], ["H", 0.6667, 0.1667, 0.2586], ["H", 0.8333, 0.5, 0.2586], ["H", 0.0, 0.8333, 0.2586], ["H", 0.0, 0.3333, 0.2586], ["Zn", 0.4138, 0.391, 0.7316], ["O", 0.4975, 0.3614, 0.9157], ["Ti", 0.3502, 0.2834, 0.8271], ["O", 0.0717, 0.2718, 0.755], ["Ti", 0.1897, 0.0211, 0.6589], ["N", 0.7432, 0.0525, 0.7393], ["O", 0.63, 0.6985, 0.7026], ["Ti", 0.1607, 0.4473, 0.7324], ["O", 0.5073, 0.0094, 0.9644], ["O", 0.2805, 0.5786, 0.7613], ["O", 0.2522, 0.6886, 0.6901], ["O", 0.2928, 0.4496, 0.7077], ["Zn", 0.6504, 0.8813, 0.7114], ["Zn", 0.0125, 0.8119, 0.7644], ["Zn", 0.2505, 0.7465, 0.8779], ["Zn", 0.946, 0.2677, 0.8189], ["Ti", 0.1474, 0.7578, 0.7115], ["O", 0.99, 0.3467, 0.9166], ["Ti", 0.6603, 0.4377, 0.7798], ["O", 0.3595, 0.0278, 0.9141], ["O", 0.9331, 0.0927, 0.8034], ["O", 0.0054, 0.8358, 0.9145], ["Zn", 0.1807, 0.5316, 0.6586], ["O", 0.0181, 0.0146, 0.638], ["O", 0.67, 0.8537, 0.9639], ["Zn", 0.2858, 0.0901, 0.7167], ["O", 0.1589, 0.8433, 0.6369], ["Zn", 0.8432, 0.9403, 0.8334], ["O", 0.336, 0.1668, 0.9645], ["N", 0.0014, 0.5074, 0.9613], ["O", 0.8336, 0.6699, 0.9628], ["Zn", 0.6708, 0.9962, 0.6541], ["Ti", 0.2388, 0.9329, 0.8159], ["Zn", 0.0018, 0.1672, 0.9347], ["Zn", 0.7188, 0.6602, 0.7315], ["O", 0.496, 0.4885, 0.6412], ["N", 0.163, 0.661, 0.9135], ["O", 0.8936, 0.8012, 0.8445], ["Ti", 0.3749, 0.862, 0.6672], ["O", 0.7545, 0.3424, 0.6967], ["Ti", 0.0241, 0.6869, 0.9364], ["N", 0.819, 0.0165, 0.9126], ["O", 0.1563, 0.1361, 0.6846], ["Ti", 0.2614, 0.5037, 0.8352], ["O", 0.8326, 0.6225, 0.7564], ["O", 0.002, 0.2743, 0.7], ["N", 0.2692, 0.9453, 0.6871], ["O", 0.3137, 0.4917, 0.9139], ["O", 0.4083, 0.939, 0.809], ["O", 0.8415, 0.2879, 0.8527], ["Zn", 0.8485, 0.3362, 0.6596], ["Zn", 0.9775, 0.6617, 0.6559], ["O", 0.5235, 0.5205, 0.964], ["Zn", 0.1452, 0.6237, 0.7821], ["O", 0.3693, 0.4628, 0.8099], ["O", 0.3736, 0.2336, 0.8655], ["N", 0.2171, 0.1113, 0.809], ["Ti", 0.9299, 0.1096, 0.7266], ["Ti", 0.121, 0.1381, 0.7746], ["N", 0.6628, 0.6773, 0.9126], ["O", 0.5844, 0.8156, 0.7957], ["N", 0.8506, 0.1672, 0.6413], ["O", 0.7913, 0.4694, 0.8114], ["Ti", 0.6707, 0.008, 0.9363], ["Ti", 0.6886, 0.2656, 0.8299], ["Zn", 0.3331, 0.3595, 0.6694], ["O", 0.4406, 0.2984, 0.6976], ["Zn", 0.3365, 0.8433, 0.9397], ["Ti", 0.3231, 0.3348, 0.8993], ["O", 0.6633, 0.3208, 0.754], ["Zn", 0.7386, 0.0212, 0.7813], ["N", 0.0039, 0.5073, 0.6412], ["Ti", 0.3877, 0.0741, 0.8761], ["Ti", 0.5175, 0.8682, 0.8283], ["O", 0.1517, 0.3427, 0.963], ["Ti", 0.6596, 0.5313, 0.9328], ["Zn", 0.9166, 0.6663, 0.8216], ["O", 0.8259, 0.5078, 0.9186], ["O", 0.1667, 0.3369, 0.6414], ["Zn", 0.5009, 0.1908, 0.9403], ["N", 0.6555, 0.8281, 0.6386], ["N", 0.1632, 0.8323, 0.9621], ["O", 0.1771, 0.1771, 0.9135], ["O", 0.4853, 0.9958, 0.6362], ["N", 0.2304, 0.9043, 0.8584], ["O", 0.713, 0.1676, 0.802], ["O", 0.8241, 0.1753, 0.9641], ["Zn", 0.8391, 0.8501, 0.9344], ["O", 0.329, 0.6598, 0.9631], ["O", 0.5251, 0.3161, 0.8107], ["Zn", 0.7733, 0.1244, 0.8804], ["O", 0.5396, 0.9459, 0.6894], ["O", 0.5104, 0.8535, 0.9166], ["O", 0.1017, 0.4668, 0.8146], ["O", 0.9981, 0.0063, 0.9628], ["O", 0.9867, 0.9854, 0.7523], ["O", 0.3371, 0.6974, 0.6379], ["Zn", 0.5839, 0.326, 0.6722], ["Zn", 0.4897, 0.6639, 0.9368], ["N", 0.0929, 0.7589, 0.7988], ["O", 0.0593, 0.5545, 0.7348], ["Zn", 0.6581, 0.6809, 0.6599], ["O", 0.8178, 0.665, 0.6382], ["O", 0.1896, 0.8781, 0.7421], ["O", 0.6731, 0.3262, 0.6379], ["O", 0.3618, 0.6999, 0.8476], ["O", 0.6829, 0.1815, 0.9175], ["O", 0.9644, 0.6939, 0.6977], ["Zn", 0.4613, 0.6212, 0.7791], ["Ti", 0.989, 0.1503, 0.6662], ["O", 0.3332, 0.1637, 0.6371], ["Zn", 0.6626, 0.8243, 0.8878], ["Zn", 0.698, 0.1979, 0.7274], ["Zn", 0.8636, 0.5065, 0.7229], ["O", 0.5512, 0.5196, 0.7609], ["O", 0.278, 0.2003, 0.75], ["Zn", 0.1745, 0.0123, 0.9406], ["Zn", 0.0365, 0.8577, 0.8742], ["Ti", 0.8354, 0.3561, 0.9357], ["O", 0.8703, 0.0016, 0.6919], ["Ti", 0.1542, 0.4964, 0.9347], ["N", 0.6802, 0.9391, 0.853], ["O", 0.6748, 0.3429, 0.9638], ["O", 0.2402, 0.3595, 0.8583], ["O", 0.5537, 0.1239, 0.856]]}, "structure_after_r2scan": {"lattice_angstrom": [[9.228, 5.328, 0.0], [-9.228, 5.328, 0.0], [0.0, 0.0, 45.529]], "sites_fractional": [["Si", 0.0032, 0.5009, 0.6027], ["Si", 0.1629, 0.8323, 0.6], ["Si", 0.0014, 0.9994, 0.601], ["Si", 0.1692, 0.3336, 0.6033], ["Si", 0.3378, 0.6758, 0.6013], ["Si", 0.3346, 0.1661, 0.6012], ["Si", 0.4999, 0.4985, 0.6038], ["Si", 0.6621, 0.8287, 0.6032], ["Si", 0.4996, 0.9988, 0.6012], ["Si", 0.669, 0.3325, 0.6022], ["Si", 0.8287, 0.6653, 0.6018], ["Si", 0.8382, 0.1649, 0.6019], ["C", 0.1669, 0.6675, 0.5877], ["C", 0.3327, 0.9996, 0.5879], ["C", 0.1688, 0.1685, 0.5883], ["C", 0.334, 0.5019, 0.5901], ["C", 0.5018, 0.8363, 0.5869], ["C", 0.5012, 0.3328, 0.589], ["C", 0.6631, 0.6632, 0.5883], ["C", 0.8338, 0.9975, 0.5885], ["C", 0.6692, 0.1658, 0.5887], ["C", 0.8349, 0.5001, 0.5887], ["C", 0.9967, 0.832, 0.5874], ["C", 0.0034, 0.3337, 0.5889], ["Si", 0.1664, 0.6666, 0.5465], ["Si", 0.3333, 0.9998, 0.5464], ["Si", 0.1669, 0.1675, 0.5466], ["Si", 0.3334, 0.5003, 0.5473], ["Si", 0.5005, 0.8339, 0.5463], ["Si", 0.5005, 0.3336, 0.547], ["Si", 0.6656, 0.6658, 0.547], ["Si", 0.833, 0.9992, 0.5469], ["Si", 0.6673, 0.1662, 0.5469], ["Si", 0.8336, 0.5, 0.547], ["Si", 0.9987, 0.8328, 0.5463], ["Si", 0.0008, 0.3334, 0.547], ["C", 0.1667, 0.5, 0.5329], ["C", 0.3333, 0.8333, 0.5329], ["C", 0.1667, 1.0, 0.5329], ["C", 0.3333, 0.3333, 0.5329], ["C", 0.5, 0.6667, 0.5329], ["C", 0.5, 0.1667, 0.5329], ["C", 0.6667, 0.5, 0.5329], ["C", 0.8333, 0.8333, 0.5329], ["C", 0.6667, 1.0, 0.5329], ["C", 0.8333, 0.3333, 0.5329], ["C", 0.0, 0.6667, 0.5329], ["C", 0.0, 0.1667, 0.5329], ["Si", 0.1667, 0.5, 0.4913], ["Si", 0.3333, 0.8333, 0.4913], ["Si", 0.1667, 1.0, 0.4913], ["Si", 0.3333, 0.3333, 0.4913], ["Si", 0.5, 0.6667, 0.4913], ["Si", 0.5, 0.1667, 0.4913], ["Si", 0.6667, 0.5, 0.4913], ["Si", 0.8333, 0.8333, 0.4913], ["Si", 0.6667, 1.0, 0.4913], ["Si", 0.8333, 0.3333, 0.4913], ["Si", 0.0, 0.6667, 0.4913], ["Si", 0.0, 0.1667, 0.4913], ["C", 0.1667, 0.6667, 0.4775], ["C", 0.3333, 0.0, 0.4775], ["C", 0.1667, 0.1667, 0.4775], ["C", 0.3333, 0.5, 0.4775], ["C", 0.5, 0.8333, 0.4775], ["C", 0.5, 0.3333, 0.4775], ["C", 0.6667, 0.6667, 0.4775], ["C", 0.8333, 0.0, 0.4775], ["C", 0.6667, 0.1667, 0.4775], ["C", 0.8333, 0.5, 0.4775], ["C", 0.0, 0.8333, 0.4775], ["C", 0.0, 0.3333, 0.4775], ["Si", 0.1667, 0.6667, 0.436], ["Si", 0.3333, 0.0, 0.436], ["Si", 0.1667, 0.1667, 0.436], ["Si", 0.3333, 0.5, 0.436], ["Si", 0.5, 0.8333, 0.436], ["Si", 0.5, 0.3333, 0.436], ["Si", 0.6667, 0.6667, 0.436], ["Si", 0.8333, 0.0, 0.436], ["Si", 0.6667, 0.1667, 0.436], ["Si", 0.8333, 0.5, 0.436], ["Si", 0.0, 0.8333, 0.436], ["Si", 0.0, 0.3333, 0.436], ["C", 1.0, 0.5, 0.4223], ["C", 0.1667, 0.8333, 0.4223], ["C", 0.0, 0.0, 0.4223], ["C", 0.1667, 0.3333, 0.4223], ["C", 0.3333, 0.6667, 0.4223], ["C", 0.3333, 0.1667, 0.4223], ["C", 0.5, 0.5, 0.4223], ["C", 0.6667, 0.8333, 0.4223], ["C", 0.5, 1.0, 0.4223], ["C", 0.6667, 0.3333, 0.4223], ["C", 0.8333, 0.6667, 0.4223], ["C", 0.8333, 0.1667, 0.4223], ["Si", 1.0, 0.5, 0.3807], ["Si", 0.1667, 0.8333, 0.3807], ["Si", 0.0, 0.0, 0.3807], ["Si", 0.1667, 0.3333, 0.3807], ["Si", 0.3333, 0.6667, 0.3807], ["Si", 0.3333, 0.1667, 0.3807], ["Si", 0.5, 0.5, 0.3807], ["Si", 0.6667, 0.8333, 0.3807], ["Si", 0.5, 1.0, 0.3807], ["Si", 0.6667, 0.3333, 0.3807], ["Si", 0.8333, 0.6667, 0.3807], ["Si", 0.8333, 0.1667, 0.3807], ["C", 0.1667, 0.6667, 0.3668], ["C", 0.3333, 0.0, 0.3668], ["C", 0.1667, 0.1667, 0.3668], ["C", 0.3333, 0.5, 0.3668], ["C", 0.5, 0.8333, 0.3668], ["C", 0.5, 0.3333, 0.3668], ["C", 0.6667, 0.6667, 0.3668], ["C", 0.8333, 0.0, 0.3668], ["C", 0.6667, 0.1667, 0.3668], ["C", 0.8333, 0.5, 0.3668], ["C", 0.0, 0.8333, 0.3668], ["C", 0.0, 0.3333, 0.3668], ["H", 0.1667, 0.6667, 0.3433], ["H", 0.3333, 0.0, 0.3433], ["H", 0.1667, 0.1667, 0.3433], ["H", 0.3333, 0.5, 0.3433], ["H", 0.5, 0.8333, 0.3433], ["H", 0.5, 0.3333, 0.3433], ["H", 0.6667, 0.6667, 0.3433], ["H", 0.8333, 0.0, 0.3433], ["H", 0.6667, 0.1667, 0.3433], ["H", 0.8333, 0.5, 0.3433], ["H", 0.0, 0.8333, 0.3433], ["H", 0.0, 0.3333, 0.3433], ["Si", 0.9998, 0.5001, 0.9996], ["Si", 0.1653, 0.8322, 0.0], ["Si", 0.998, 0.9992, 0.9995], ["Si", 0.1632, 0.3325, 0.9993], ["Si", 0.3319, 0.6636, 0.0], ["Si", 0.3327, 0.1659, 0.0001], ["Si", 0.5026, 0.5001, 0.0001], ["Si", 0.6652, 0.8354, 0.9998], ["Si", 0.4988, 0.9997, 0.0005], ["Si", 0.6673, 0.3341, 0.0006], ["Si", 0.8329, 0.6668, 0.9994], ["Si", 0.831, 0.1675, 0.0002], ["C", 0.1666, 0.6656, 0.0137], ["C", 0.3324, 0.9991, 0.014], ["C", 0.165, 0.1664, 0.013], ["C", 0.3333, 0.4979, 0.0131], ["C", 0.4978, 0.832, 0.0136], ["C", 0.5002, 0.3331, 0.0137], ["C", 0.6676, 0.6691, 0.0134], ["C", 0.8325, 0.0009, 0.0133], ["C", 0.6652, 0.1667, 0.0141], ["C", 0.8334, 0.5009, 0.0136], ["C", 0.9984, 0.8332, 0.0135], ["C", 0.9981, 0.3331, 0.0138], ["Si", 0.1666, 0.6663, 0.0551], ["Si", 0.3331, 0.9996, 0.0552], ["Si", 0.1661, 0.1666, 0.0548], ["Si", 0.3332, 0.4993, 0.0549], ["Si", 0.4993, 0.8328, 0.0552], ["Si", 0.5, 0.3331, 0.0552], ["Si", 0.6671, 0.6674, 0.055], ["Si", 0.8333, 0.0001, 0.055], ["Si", 0.6663, 0.1667, 0.0554], ["Si", 0.8335, 0.5002, 0.0551], ["Si", 0.9995, 0.8332, 0.055], ["Si", 0.9995, 0.3333, 0.0551], ["C", 0.1667, 0.5, 0.069], ["C", 0.3333, 0.8333, 0.069], ["C", 0.1667, 1.0, 0.069], ["C", 0.3333, 0.3333, 0.069], ["C", 0.5, 0.6667, 0.069], ["C", 0.5, 0.1667, 0.069], ["C", 0.6667, 0.5, 0.069], ["C", 0.8333, 0.8333, 0.069], ["C", 0.6667, 1.0, 0.069], ["C", 0.8333, 0.3333, 0.069], ["C", 0.0, 0.6667, 0.069], ["C", 0.0, 0.1667, 0.069], ["Si", 0.1667, 0.5, 0.1106], ["Si", 0.3333, 0.8333, 0.1106], ["Si", 0.1667, 1.0, 0.1106], ["Si", 0.3333, 0.3333, 0.1106], ["Si", 0.5, 0.6667, 0.1106], ["Si", 0.5, 0.1667, 0.1106], ["Si", 0.6667, 0.5, 0.1106], ["Si", 0.8333, 0.8333, 0.1106], ["Si", 0.6667, 1.0, 0.1106], ["Si", 0.8333, 0.3333, 0.1106], ["Si", 0.0, 0.6667, 0.1106], ["Si", 0.0, 0.1667, 0.1106], ["C", 0.1667, 0.6667, 0.1245], ["C", 0.3333, 0.0, 0.1245], ["C", 0.1667, 0.1667, 0.1245], ["C", 0.3333, 0.5, 0.1245], ["C", 0.5, 0.8333, 0.1245], ["C", 0.5, 0.3333, 0.1245], ["C", 0.6667, 0.6667, 0.1245], ["C", 0.8333, 0.0, 0.1245], ["C", 0.6667, 0.1667, 0.1245], ["C", 0.8333, 0.5, 0.1245], ["C", 0.0, 0.8333, 0.1245], ["C", 0.0, 0.3333, 0.1245], ["Si", 0.1667, 0.6667, 0.1659], ["Si", 0.3333, 0.0, 0.1659], ["Si", 0.1667, 0.1667, 0.1659], ["Si", 0.3333, 0.5, 0.1659], ["Si", 0.5, 0.8333, 0.1659], ["Si", 0.5, 0.3333, 0.1659], ["Si", 0.6667, 0.6667, 0.1659], ["Si", 0.8333, 0.0, 0.1659], ["Si", 0.6667, 0.1667, 0.1659], ["Si", 0.8333, 0.5, 0.1659], ["Si", 0.0, 0.8333, 0.1659], ["Si", 0.0, 0.3333, 0.1659], ["C", 1.0, 0.5, 0.1796], ["C", 0.1667, 0.8333, 0.1796], ["C", 0.0, 0.0, 0.1796], ["C", 0.1667, 0.3333, 0.1796], ["C", 0.3333, 0.6667, 0.1796], ["C", 0.3333, 0.1667, 0.1796], ["C", 0.5, 0.5, 0.1796], ["C", 0.6667, 0.8333, 0.1796], ["C", 0.5, 1.0, 0.1796], ["C", 0.6667, 0.3333, 0.1796], ["C", 0.8333, 0.6667, 0.1796], ["C", 0.8333, 0.1667, 0.1796], ["Si", 1.0, 0.5, 0.2212], ["Si", 0.1667, 0.8333, 0.2212], ["Si", 0.0, 0.0, 0.2212], ["Si", 0.1667, 0.3333, 0.2212], ["Si", 0.3333, 0.6667, 0.2212], ["Si", 0.3333, 0.1667, 0.2212], ["Si", 0.5, 0.5, 0.2212], ["Si", 0.6667, 0.8333, 0.2212], ["Si", 0.5, 1.0, 0.2212], ["Si", 0.6667, 0.3333, 0.2212], ["Si", 0.8333, 0.6667, 0.2212], ["Si", 0.8333, 0.1667, 0.2212], ["C", 0.1667, 0.6667, 0.2351], ["C", 0.3333, 0.0, 0.2351], ["C", 0.1667, 0.1667, 0.2351], ["C", 0.3333, 0.5, 0.2351], ["C", 0.5, 0.8333, 0.2351], ["C", 0.5, 0.3333, 0.2351], ["C", 0.6667, 0.6667, 0.2351], ["C", 0.8333, 0.0, 0.2351], ["C", 0.6667, 0.1667, 0.2351], ["C", 0.8333, 0.5, 0.2351], ["C", 0.0, 0.8333, 0.2351], ["C", 0.0, 0.3333, 0.2351], ["H", 0.1667, 0.6667, 0.2586], ["H", 0.3333, 0.0, 0.2586], ["H", 0.1667, 0.1667, 0.2586], ["H", 0.3333, 0.5, 0.2586], ["H", 0.5, 0.8333, 0.2586], ["H", 0.5, 0.3333, 0.2586], ["H", 0.6667, 0.6667, 0.2586], ["H", 0.8333, 0.0, 0.2586], ["H", 0.6667, 0.1667, 0.2586], ["H", 0.8333, 0.5, 0.2586], ["H", 0.0, 0.8333, 0.2586], ["H", 0.0, 0.3333, 0.2586], ["Zn", 0.416, 0.3474, 0.7309], ["O", 0.499, 0.3506, 0.915], ["Ti", 0.3717, 0.2489, 0.8247], ["O", 0.0864, 0.2328, 0.7538], ["Ti", 0.1936, 0.005, 0.6601], ["N", 0.772, 0.0222, 0.7393], ["O", 0.6436, 0.6758, 0.7025], ["Ti", 0.1713, 0.4107, 0.7315], ["O", 0.5043, 0.0003, 0.9641], ["O", 0.289, 0.5389, 0.7618], ["O", 0.2853, 0.675, 0.6903], ["O", 0.3083, 0.4211, 0.7074], ["Zn", 0.6625, 0.8569, 0.7111], ["Zn", 0.0195, 0.7664, 0.7638], ["Zn", 0.3063, 0.7417, 0.8828], ["Zn", 0.9883, 0.2445, 0.8219], ["Ti", 0.1611, 0.7248, 0.7101], ["O", 0.9874, 0.337, 0.9168], ["Ti", 0.6721, 0.3901, 0.7768], ["O", 0.356, 0.0205, 0.9148], ["O", 0.954, 0.0666, 0.8043], ["O", 0.0012, 0.8212, 0.9138], ["Zn", 0.1891, 0.5276, 0.6576], ["O", 0.0264, 0.0138, 0.6376], ["O", 0.661, 0.845, 0.9634], ["Zn", 0.2826, 0.0438, 0.7183], ["O", 0.1479, 0.837, 0.6362], ["Zn", 0.8535, 0.8968, 0.8344], ["O", 0.3344, 0.1617, 0.9645], ["N", 0.0006, 0.5012, 0.9613], ["O", 0.8332, 0.6634, 0.9628], ["Zn", 0.6916, 0.9954, 0.6559], ["Ti", 0.2373, 0.8905, 0.8173], ["Zn", 0.9999, 0.1601, 0.9364], ["Zn", 0.7207, 0.619, 0.7308], ["O", 0.4984, 0.4888, 0.6402], ["N", 0.1642, 0.6532, 0.9139], ["O", 0.9208, 0.7677, 0.8418], ["Ti", 0.4019, 0.8544, 0.6683], ["O", 0.7583, 0.3054, 0.6958], ["Ti", 0.0244, 0.6772, 0.937], ["N", 0.8165, 0.0063, 0.9137], ["O", 0.1343, 0.0779, 0.6898], ["Ti", 0.2855, 0.49, 0.8373], ["O", 0.8374, 0.5748, 0.754], ["O", 0.0206, 0.2529, 0.7004], ["N", 0.2822, 0.9208, 0.6858], ["O", 0.3157, 0.4823, 0.9159], ["O", 0.4001, 0.8953, 0.8092], ["O", 0.8541, 0.2489, 0.8492], ["Zn", 0.8562, 0.333, 0.6575], ["Zn", 0.9777, 0.6542, 0.6549], ["O", 0.5219, 0.5095, 0.9643], ["Zn", 0.1694, 0.5964, 0.7832], ["O", 0.3875, 0.4287, 0.8128], ["O", 0.3691, 0.2121, 0.8644], ["N", 0.2273, 0.0748, 0.8086], ["Ti", 0.9528, 0.0749, 0.7236], ["Ti", 0.1295, 0.0976, 0.7746], ["N", 0.6581, 0.6645, 0.9134], ["O", 0.5965, 0.7758, 0.7945], ["N", 0.8602, 0.1644, 0.6405], ["O", 0.8017, 0.417, 0.8081], ["Ti", 0.6642, 0.9991, 0.9355], ["Ti", 0.6902, 0.2151, 0.8285], ["Zn", 0.353, 0.3528, 0.6675], ["O", 0.4341, 0.262, 0.6951], ["Zn", 0.3297, 0.8327, 0.9418], ["Ti", 0.3213, 0.3247, 0.9007], ["O", 0.6686, 0.2643, 0.7529], ["Zn", 0.7717, 0.9999, 0.7806], ["N", 0.0122, 0.5043, 0.6407], ["Ti", 0.3908, 0.0569, 0.8771], ["Ti", 0.5484, 0.8575, 0.8245], ["O", 0.1484, 0.3363, 0.9635], ["Ti", 0.6583, 0.5196, 0.9335], ["Zn", 0.9216, 0.6127, 0.8209], ["O", 0.8231, 0.4963, 0.9185], ["O", 0.1717, 0.3283, 0.6417], ["Zn", 0.499, 0.1834, 0.9411], ["N", 0.6421, 0.8174, 0.6396], ["N", 0.1587, 0.8258, 0.9625], ["O", 0.1739, 0.1672, 0.9146], ["O", 0.4928, 0.9953, 0.6376], ["N", 0.2468, 0.8795, 0.86], ["O", 0.675, 0.0719, 0.8059], ["O", 0.8215, 0.1684, 0.9639], ["Zn", 0.8386, 0.8383, 0.9344], ["O", 0.3293, 0.6558, 0.9634], ["O", 0.5375, 0.2687, 0.8085], ["Zn", 0.7967, 0.1039, 0.8794], ["O", 0.5668, 0.955, 0.6929], ["O", 0.5011, 0.8448, 0.9126], ["O", 0.1257, 0.4453, 0.8157], ["O", 0.994, 0.9973, 0.963], ["O", 0.9984, 0.9445, 0.7521], ["O", 0.3371, 0.697, 0.637], ["Zn", 0.5822, 0.2786, 0.673], ["Zn", 0.4893, 0.652, 0.9389], ["N", 0.097, 0.7152, 0.7982], ["O", 0.0753, 0.5198, 0.73], ["Zn", 0.6616, 0.6731, 0.6591], ["O", 0.8222, 0.6659, 0.6378], ["O", 0.1985, 0.8381, 0.7413], ["O", 0.6799, 0.328, 0.638], ["O", 0.391, 0.687, 0.8478], ["O", 0.6783, 0.1716, 0.918], ["O", 0.9764, 0.6643, 0.6973], ["Zn", 0.4712, 0.5778, 0.7796], ["Ti", 0.9966, 0.1448, 0.664], ["O", 0.3291, 0.16, 0.6382], ["Zn", 0.6551, 0.8065, 0.8885], ["Zn", 0.6976, 0.1428, 0.7233], ["Zn", 0.8772, 0.4697, 0.7204], ["O", 0.5579, 0.4739, 0.7599], ["O", 0.2909, 0.1615, 0.7506], ["Zn", 0.1704, 0.0041, 0.9414], ["Zn", 0.051, 0.82, 0.875], ["Ti", 0.8321, 0.3445, 0.9359], ["O", 0.8632, 0.9882, 0.6877], ["Ti", 0.152, 0.4869, 0.9353], ["N", 0.6985, 0.9128, 0.852], ["O", 0.6736, 0.3377, 0.964], ["O", 0.2336, 0.3541, 0.8633], ["O", 0.5635, 0.1094, 0.8575]]}, "definitions": "The barrier for holes is the channel's valence edge less the insulator's, and that for electrons is the insulator's conduction edge less the channel's. By our own rule, the glass's valence edge passes over one filled level for every 20 anions, which in oxides usually puts it 0.2 to 0.7 eV under the highest, and with nitrogen can put it further. Its conduction edge passes over up to as many empty levels that are spread over fewer than ten atoms.", "run_times": ["r²SCAN and HSE06 on the channel's crystal (8 atoms): 8 s on 16 vCPUs (Intel Xeon).", "melt, quench and vibrations of the glass with PET-MAD, 6 runs (125 atoms): 2,116 to 4,149 s each on 4 vCPUs (AMD EPYC).", "r²SCAN relaxation of the glass in the DFT code, 6 runs (125 atoms): 330 to 1,389 s each on 16 vCPUs (AMD EPYC, Intel Xeon).", "levels of the glass in the DFT code, once with HSE06 and twice with dielectric-dependent PBE0, 6 runs (125 atoms): 456 to 1,159 s each on 16 vCPUs (AMD EPYC, Intel Xeon).", "melt and quench of the insulator on the channel with PET-MAD, 10 runs (293 atoms): 778 to 2,453 s each on 16 vCPUs (AMD EPYC, Intel Xeon).", "r²SCAN relaxation of the stack in the DFT code, 10 runs (389 atoms): 245 to 793 s each on 16 vCPUs (AMD EPYC, Intel Xeon)."]}